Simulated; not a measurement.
{"formula": "Ca2RhZn", "space_group": "Amm2", "property": "electric field gradients and quadrupole couplings", "method": {"name": "r²SCAN", "program": "dft", "known_error": "In our tests on 74 crystals, 83 quadrupole couplings of various elements lay typically 10% from the measured ones, and within 25% four times in five, though small ones can be far off."}, "notes": ["The gradients are for atoms at rest. Vzz is the tensor's principal value of largest size. A coupling is the size of eQVzz/h, for the isotope's tabulated quadrupole moment Q (Stone, IAEA, INDC(NDS)-0833, 2021). A site's number counts its element's sites in the structure's order."], "caution": "Some of these results are doubtful; see the notes after them.", "structure": {"cell": {"a": 4.213, "b": 4.231, "c": 10.775}, "sites": [["Ca", "2a", 0, 0, 0], ["Ca", "2b", 0.5, 0, 0.2822], ["Rh", "2a", 0, 0, 0.6998], ["Zn", "2b", 0.5, 0, 0.5802]], "relaxed_in": "r²SCAN", "starting_structure": "a calculated one from the Alexandria database"}, "values": {"sites": {"Ca1": {"Vzz_1e21_V_per_m2": 1.78, "asymmetry": 0.28, "isotope": "43Ca", "quadrupole_coupling_size_MHz": 1.75, "highest_NQR_line_MHz": 0.373}, "Ca2": {"Vzz_1e21_V_per_m2": -1.48, "asymmetry": 0.84, "isotope": "43Ca", "quadrupole_coupling_size_MHz": 1.46, "highest_NQR_line_MHz": 0.29}, "Rh": {"Vzz_1e21_V_per_m2": 1.8, "asymmetry": 0.54}, "Zn": {"Vzz_1e21_V_per_m2": -6.18, "asymmetry": 0.8, "Vzz_axis": "along a", "isotope": "67Zn", "quadrupole_coupling_size_MHz": 18.2, "highest_NQR_line_MHz": 4.99}}}, "ground_state": {"method": "r²SCAN", "program": "dft", "energy_above_hull_meV_per_atom": 22, "magnetic_order": "none"}, "notes_on_the_results": {"notes": ["At Ca1, Ca2 and Rh, a coarser mesh of k-points may change the gradient by up to a quarter, or by 0.04 × 10²¹ V/m² where it is small.", "Where the asymmetry is near 1, Vzz's sign and axis say little.", "The remaining notes are on the crystal's structure and ground state.", "The crystal lies 22 meV per atom above another structure of this formula, one from Alexandria in space group P2_1/m."]}, "run_times": {"this_property": ["r²SCAN single point with electric field gradients, 2 runs (4 atoms): 17 s (4,000 k-points) and 41 s (10,880 k-points) on 16 vCPUs (AMD EPYC)."]}}